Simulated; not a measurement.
{"formula": "NH4FeBr3", "space_group": "P1", "property": "surface energy and band edges", "of": {"face": "(1 0 -1)", "terminations": ["FeBr2, with HBr at 0.72 Å beneath it as cut", "Br, with H at 0.35 Å beneath it as cut"]}, "method": {"name": "r²SCAN+U+rVV10 (U = 2.5 eV on Fe) on a slab", "program": "dft"}, "notes": ["The slab's two sides differ, so its energy and stress are their means, and any pair of numbers is in the order of the terminations.", "With a U, the d or f electrons at a face may have several states, and no other was sought.", "The slab is bare and stoichiometric. A learned potential (PET-OMat) chose its cut.", "The remaining notes are on the crystal's structure and ground state.", "In our tests on five chlorides and bromides, the gap in r²SCAN with a U was up to 1.5 eV too narrow.", "r²SCAN+U+rVV10 can choose the wrong magnetic order, or give one to a crystal that really has none.", "With a U, an order of the d orbitals can distort a crystal far more than it really does."], "caution": "Some of these results are doubtful; see the notes after them.", "structure": {"cell": {"a": 6.373, "b": 7.269, "c": 7.359, "alpha": 60.9, "beta": 85.46, "gamma": 83.7}, "sites": [["N", "1a", 0, 0, 0], ["N", "1a", 0.4675, 0.6527, 0.7014], ["H", "1a", 0.0056, 0.1304, 0.8542], ["H", "1a", 0.1313, 0.9839, 0.0795], ["H", "1a", 0.3206, 0.6157, 0.7711], ["H", "1a", 0.4704, 0.6623, 0.5568], ["H", "1a", 0.4975, 0.796, 0.6871], ["H", "1a", 0.5767, 0.5361, 0.7935], ["H", "1a", 0.868, 0.0213, 0.0796], ["H", "1a", 0.9936, 0.8648, 0.9881], ["Fe", "1a", 0.2465, 0.326, 0.3556], ["Fe", "1a", 0.7477, 0.3227, 0.3572], ["Br", "1a", 0.0045, 0.5195, 0.0212], ["Br", "1a", 0.0393, 0.0006, 0.4798], ["Br", "1a", 0.4572, 0.6535, 0.226], ["Br", "1a", 0.4917, 0.1315, 0.684], ["Br", "1a", 0.5459, 0.185, 0.1629], ["Br", "1a", 0.9493, 0.4705, 0.5417]], "relaxed_in": "r²SCAN+U+rVV10 (U = 2.5 eV on Fe)", "starting_structure": "a calculated one from the Materials Project", "slab": {"atoms": 180, "thickness_A": 22.2, "surface_cell": {"a": 7.27, "b": 18.37, "gamma": 86.0}}}, "values": {"mean_surface_energy_J_per_m2": null, "ionisation_energy_eV": null, "electron_affinity_eV": null}, "ground_state": {"method": "r²SCAN+U+rVV10", "program": "dft", "energy_above_hull_meV_per_atom": 5, "magnetic_order": "antiferromagnetic"}, "notes_on_the_results": {"notes": ["Those differ slightly, which adds to the error of any difference between the runs, and can by itself fail a check.", "As cut, the slab has an electric field inside, from a polar cut or from charge that passes between its sides, and it wasn't relaxed. Another termination of this face needn't have one. Such a field tilts a slab's levels, and makes its energy depend on its thickness. So its figures are unreliable, and none is given as a value.", "The cut breaks 4.5 Fe–Br (2.65 to 2.69 Å) bonds per nm², besides 1.5 H–Br (2.44 Å) contacts and 1.5 H···Br (2.53 Å) hydrogen bonds, for the two new faces together.", "The remaining notes are on the crystal's structure and ground state.", "The crystal's relaxation began in space group P6_3 with 18 atoms in the primitive cell, and didn't keep that symmetry."], "on_the_method": {"known_error": "None applies, since it gives no value."}}, "run_times": {"this_property": ["The learned potential PET-OMat, first guess at the structure, which DFT may not use (36 atoms): 14 s on 4 vCPUs (Intel Xeon).", "The learned potential PET-OMat, screening and relaxations of candidate slabs, 9 runs: from 10 s (at most 96 atoms) to 29 min (at most 200 atoms, 8 faces) on 16 vCPUs (AMD EPYC), summing to 80 min.", "r²SCAN+U+rVV10 single point, with its SCF unconverged, 3 runs (180 atoms, spin-polarised, cell with vacuum): from 45 min (6 k-points) to 2.6 h (24 k-points) on 32 vCPUs (Intel Xeon), summing to 4.6 h.", "r²SCAN+U+rVV10 single point, 2 runs (180 atoms, 6 k-points, spin-polarised, cell with vacuum): 2.4 to 2.9 h each on 32 vCPUs.", "r²SCAN+U+rVV10 single point, 14 runs (spin-polarised): from 25 s (36 atoms, 24 k-points) to 38 min (180 atoms, 6 k-points, cell with vacuum) on 16 vCPUs, summing to 2.5 h.", "r²SCAN+U+rVV10 single point (180 atoms, 24 k-points, spin-polarised, cell with vacuum): 49 min on 32 vCPUs (Intel Xeon).", "r²SCAN+U+rVV10 single point, out of memory, 2 runs (180 atoms, 24 k-points, spin-polarised, cell with vacuum): 20 to 22 s each on 32 vCPUs.", "r²SCAN+U+rVV10 single point with band energies, 2 runs (36 atoms, bands at 1 k-point, spin-polarised): 25 s (12 k-points) and 34 s (18 k-points) on 16 vCPUs (Intel Xeon).", "HSE06 single point with band energies (36 atoms, 12 k-points, bands at 1 k-point, spin-polarised): 1.9 min on 16 vCPUs (Intel Xeon).", "Together these used 403 vCPU-hours.", "These runs were for 10 cuts of its faces together."]}}